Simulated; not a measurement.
{"formula": "Cs2Li3GaO4", "space_group": "Ibam", "property": "dielectric response", "method": {"name": "r²SCAN perturbation theory, at 0 K", "program": "dft", "known_error": "In our tests against measurements, in r²SCAN, electronic permittivities of main-group and closed-shell compounds were typically 4% too high (65 crystals), and static ones under 20 were 4% off (85, mostly measured at room temperature)."}, "notes": ["The indices and the reflectance, at normal incidence, hold well below the gap and above the vibrations, and the polarisability is by Clausius and Mossotti's relation. A single permittivity is a mean over directions, and the single index and the reflectance follow from the mean electronic permittivity. The principal indices are listed lowest first, and the birefringence is their spread.", "Tensors have x along a and y in the plane of a and b, and a Born tensor is that of the atom at its site's listed position, with a row for each direction of the field. An element's sites are numbered in the structure's order.", "The listed frequencies are harmonic, at Γ and transverse, with each degenerate set given once. Stability away from Γ wasn't calculated.", "The remaining notes are on the crystal's structure and ground state.", "The gap in r²SCAN is typically 20 to 30% too narrow, by our tests."], "values": {"static_permittivity": 11.8, "electronic_permittivity": 3.22, "ionic_permittivity": 8.57, "refractive_index": 1.79, "principal_refractive_indices": [1.782, 1.783, 1.814], "birefringence": 0.032, "reflectance_below_the_gap": 0.081, "electronic_polarisability_Å3_per_formula_unit": 15.1, "static_permittivity_tensor": [[12.7, 0, 0], [0, 12.3, 0], [0, 0, 10.3]], "electronic_permittivity_tensor": [[3.18, 0, 0], [0, 3.18, 0], [0, 0, 3.29]], "born_charges_e": [{"site": "Cs", "mean": 1.35, "tensor": [[1.27, -0.08, 0], [-0.01, 1.28, 0], [0, 0, 1.51]]}, {"site": "Li1", "mean": 0.9, "tensor": [[1.15, 0, 0], [0, 0.76, 0], [0, 0, 0.78]]}, {"site": "Li2", "mean": 0.99, "tensor": [[0.99, 0, 0.12], [0, 1.17, 0], [0, 0, 0.81]]}, {"site": "Ga", "mean": 2.37, "tensor": [[2.5, 0, 0], [0, 2.44, 0], [0, 0, 2.18]]}, {"site": "O", "mean": -1.99, "tensor": [[-2.04, 0.24, 0.1], [0.24, -2.03, -0.14], [0.26, -0.27, -1.9]]}], "infrared_active_frequencies_cm-1": [56, 57, 88, 89, 114, 153, 191, 243, 262, 265, 311, 314, 346, 347, 401, 410, 433, 537, 543, 547, 597, 604], "permittivity_that_each_adds": [2.15, 2.03, 0.02, 0.02, 1.69, 0.0, 0.06, 0.13, 0.09, 0.01, 0.0, 0.17, 0.0, 0.57, 0.53, 0.18, 0.11, 0.33, 0.21, 0.23, 0.02, 0.01], "other_optical_frequencies_cm-1": [49, 66, 67, 77, 79, 108, 111, 113, 127, 166, 243, 243, 254, 263, 299, 308, 324, 329, 330, 341, 374, 386, 418, 421, 447, 496, 505, 513, 532, 535, 538, 598, 605, 607, 635], "highest_polar_longitudinal_frequency_cm-1": 647}, "structure": {"cell": {"a": 5.021, "b": 9.987, "c": 11.854}, "sites": [["Cs", "8j", 0.2394, 0.1276, 0], ["Li", "4a", 0, 0, 0.25], ["Li", "8g", 0, 0.2404, 0.25], ["Ga", "4b", 0.5, 0, 0.25], ["O", "16k", 0.2329, 0.3822, 0.1765]], "relaxed_in": "r²SCAN", "starting_structure": "a calculated one from the Materials Project"}, "ground_state": {"method": "r²SCAN", "program": "dft", "energy_above_hull_meV_per_atom": 0, "magnetic_order": "none"}, "notes_on_the_results": {"notes": ["Of the 8.57 that the ions add to the mean permittivity, 2.15 comes from the vibration at 56 cm⁻¹ (kinetic energy 38% Cs, 29% Ga and 25% O), 2.03 from that at 57 cm⁻¹ (38% Cs, 29% Ga and 25% O) and 1.69 from that at 114 cm⁻¹ (36% Cs, 34% O and 28% Ga). The polar vibrations' mean frequency, weighted by what each adds and taken over inverse squares, is 77 cm⁻¹.", "The lowest optical vibration's kinetic energy is 97% Cs, and the highest one's 80% O and 20% Li.", "The structure's symmetry forbids piezoelectricity."]}, "run_times": {"this_property": ["r²SCAN DFPT Γ-point phonons, permittivity and Born charges with their ground state (20 atoms, 45 k-points, further k-points of its own for the field's response): 37 s on 16 vCPUs (AMD EPYC)."]}}